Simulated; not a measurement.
{"material": "amorphous SiO₂/largely crystalline HfO₂ with an oxide layer of 50% Sn and 50% Zr", "family": "dipole layers between amorphous silica and largely crystalline hafnia", "design": {"dopant": "Zr", "codopant": "Sn", "share": 50}, "added_cations_1e14_per_cm2": {"Sn": 3.63, "Zr": 3.63}, "method": "Learned potentials made this structure. NEP89 quenched the two films, and PET-MAD relaxed them, and then, with every mass set to 25 u, melted the middle of the stack at 5000 K, held it at 3200 K for 4.5 ps, cooled it to 1400 K in 9 ps and then to 100 K, and relaxed it. r²SCAN at 500 eV (PAW, Γ point, dipole correction) then relaxed it for up to 12 steps, towards 0.12 eV/Å. Atoms tagged 0 stayed where the potentials put them, and those tagged 2 moved as one body. The undoped stacks' and crystalline oxides' values were calculated beforehand in the DFT code, with the same PAW files. A threshold shift is the vacuum step of a blank, which is the same stack with a layer of HfO₂, less this stack's.", "check_against_measurements": "This method missed its check: for six elements, differences between mean shifts were 0.32 V off, where 0.25 was allowed and predicting no change gives 0.44. That supports a large change's direction, and not its size. The other quantities are unchecked. No measured shift was compared for Sn. No measured shift was compared for Zr.", "limits": "There is no silicon channel, gate metal or fixed charge, and the layer was put at the interface by hand. The potentials have no explicit long-range electrostatics. PET-MAD's energies favour large dipoles more than r²SCAN's do, so it probably exaggerates differences between layers. The slab's free faces can set its gap. The melt's height is fixed by an assumed volume for each oxide, which the added thickness mostly repeats.", "note": "This is one small glass. Its step scatters from glass to glass by 0.6 to 1.2 V, depending on the layer, so only the mean of many is a prediction. A state's shares are as the DFT code divides it among the atoms, and another division would give other shares.", "zero_of_the_shifts": "The blank only adds HfO₂ to HfO₂, which should shift nothing, yet its vacuum step lies 0.26 ± 0.05 V from that of the stack with no layer, for an unknown cause. So the zero of these shifts is unsure by about that much, and those from the blank were mostly more negative than the measured ones. This layer's mean shift is negative from the blank and positive from the stack with no layer, so the calculation doesn't show which way it moves a threshold.", "threshold_shift_of_all_cells_V": {"mean": -0.092, "standard_error": 0.066, "cells": 121, "mean_from_the_stack_with_no_layer": 0.193}, "r2SCAN": {"vacuum_step_hafnia_less_silica_eV": -2.622, "slab_gap_eV": 2.945, "highest_filled_state_shares": {"O": 0.96, "Si": 0.02, "Hf": 0.01, "Zr": 0.01, "Sn": 0.0}, "lowest_empty_state_shares": {"O": 0.57, "Si": 0.01, "Hf": 0.05, "Zr": 0.04, "Sn": 0.33}, "threshold_shift_V": 0.678, "largest_force_left_eV_per_angstrom": 0.093, "dopants": {"Sn": {"effective_coordination_number": 4.88, "oxygen_bond_angstrom": 2.028, "share_of_its_oxygens_on_Si": 0.13, "share_of_its_oxygens_on_Hf": 0.6}, "Zr": {"effective_coordination_number": 4.57, "oxygen_bond_angstrom": 2.038, "share_of_its_oxygens_on_Si": 0.35, "share_of_its_oxygens_on_Hf": 0.41}}, "Si_O_Si_bridges": 44, "oxygens_on_one_Si": 8, "O_O_bonds": 0}, "structure_from_the_learned_potentials": {"cell_angstrom": [10.5, 10.5, 30.0], "elements": "O O O O O Si Si O Si Si Si Si O O O O O O Si O O O Si O Si Si O Si Si O O O O O O Si O O O O Si O O O O Si Si Si O O O Si Si Si O O O O O O O Si O O O Si O O Si Si O O Hf Hf O Hf Hf O Hf O O O O O Hf O O O O Hf O O Hf Hf Hf Hf Hf O Hf O O Hf Hf O O O O O O O O Hf O O Hf O Hf O O O O O Hf O O Hf O O O O O Hf O O O O Hf O Hf O O O Hf O O O O O O Zr O O Zr O Zr Zr Sn Sn Sn O O O Sn O O O O O", "tags": "111000101010110100111100010011000101110011101011010100111101110001110000212121122211121111122121111122212111222222222221211111122122211121121222111111111111111111111111", "positions_angstrom": [[4.162, 9.625, 13.113], [1.186, 8.004, 9.853], [10.361, 8.402, 12.798], [3.056, 2.138, 5.617], [9.836, 2.84, 7.91], [6.588, 8.017, 8.867], [9.241, 8.126, 11.71], [6.633, 6.939, 7.663], [2.758, 8.244, 9.624], [5.746, 5.693, 7.175], [5.407, 4.133, 11.602], [9.728, 3.36, 6.356], [7.301, 0.553, 10.135], [3.838, 1.404, 14.126], [7.892, 8.933, 8.712], [0.631, 1.532, 10.008], [4.562, 0.267, 6.785], [6.863, 2.815, 7.85], [6.535, 6.891, 11.811], [0.762, 8.998, 15.433], [5.33, 1.025, 11.879], [6.371, 7.434, 10.31], [1.737, 2.535, 6.451], [1.404, 1.349, 7.527], [3.181, 6.99, 7.03], [0.56, 6.54, 10.174], [0.522, 5.616, 8.859], [4.098, 9.515, 7.651], [6.939, 1.114, 11.621], [2.53, 0.91, 11.879], [2.936, 9.624, 8.803], [5.341, 8.984, 8.54], [10.031, 4.957, 6.481], [8.724, 2.452, 14.437], [1.696, 6.51, 6.629], [8.818, 1.748, 12.989], [3.632, 8.28, 10.945], [1.732, 4.818, 17.352], [3.284, 7.019, 8.665], [5.412, 4.876, 8.536], [1.169, 1.782, 11.521], [10.381, 1.552, 12.514], [6.547, 5.284, 11.629], [1.871, 3.975, 7.22], [3.899, 4.719, 11.42], [6.883, 3.196, 6.255], [2.368, 4.686, 11.966], [5.846, 3.9, 14.665], [3.531, 8.483, 6.528], [2.335, 4.877, 13.55], [0.426, 2.668, 5.495], [3.91, 8.147, 12.523], [5.512, 3.273, 8.65], [0.095, 1.511, 8.483], [9.241, 9.48, 10.799], [7.837, 7.646, 12.414], [1.518, 5.862, 11.269], [9.587, 6.836, 10.745], [6.562, 4.777, 6.126], [1.639, 3.312, 11.567], [9.055, 4.076, 20.79], [8.519, 10.146, 9.521], [9.449, 0.382, 8.385], [4.343, 6.039, 6.45], [8.344, 2.953, 5.648], [3.947, 0.664, 12.689], [5.595, 3.114, 10.289], [7.83, 0.394, 12.854], [0.892, 5.282, 7.321], [4.426, 1.811, 6.408], [4.299, 2.592, 7.831], [5.72, 2.302, 5.56], [7.36, 1.735, 24.075], [0.136, 2.544, 20.545], [2.107, 0.592, 24.494], [0.479, 8.039, 20.312], [3.86, 1.742, 24.074], [6.892, 9.147, 18.708], [9.219, 4.522, 15.131], [2.104, 5.845, 24.502], [0.357, 2.995, 22.496], [9.107, 8.285, 24.444], [5.607, 9.434, 20.837], [1.934, 1.572, 20.13], [3.782, 2.695, 20.335], [5.612, 0.592, 24.498], [7.214, 4.698, 14.841], [8.456, 0.052, 16.191], [2.13, 9.443, 20.717], [7.396, 2.689, 20.326], [7.157, 4.063, 18.772], [0.355, 5.521, 22.687], [3.855, 6.995, 24.072], [2.264, 0.031, 18.803], [9.108, 9.653, 22.965], [5.642, 5.347, 19.294], [7.274, 8.089, 20.356], [5.654, 4.156, 20.882], [9.035, 5.072, 18.652], [9.286, 5.522, 16.837], [9.105, 5.843, 24.505], [0.356, 1.738, 24.075], [5.609, 9.656, 22.969], [5.578, 1.637, 20.597], [5.607, 5.848, 24.501], [2.214, 6.871, 20.585], [0.634, 3.645, 15.268], [7.144, 1.5, 18.575], [7.36, 0.27, 22.677], [5.607, 3.034, 24.449], [9.108, 3.03, 24.457], [2.106, 9.659, 22.966], [2.104, 8.286, 24.438], [0.356, 8.247, 22.485], [7.358, 6.992, 24.074], [0.356, 0.274, 22.679], [9.107, 4.402, 22.982], [7.367, 2.993, 22.496], [5.603, 8.288, 24.444], [3.939, 1.329, 18.627], [3.858, 8.247, 22.486], [2.097, 4.053, 20.851], [2.058, 5.298, 19.215], [0.076, 6.271, 19.431], [7.856, 2.499, 11.834], [5.627, 0.237, 19.096], [7.591, 6.461, 19.246], [7.362, 8.242, 22.488], [3.856, 5.52, 22.689], [5.837, 0.195, 16.824], [3.861, 0.273, 22.682], [5.607, 4.408, 22.979], [2.109, 3.033, 24.449], [9.038, 1.477, 20.505], [5.524, 7.929, 16.26], [0.264, 3.636, 18.877], [0.355, 6.994, 24.071], [5.26, 7.275, 12.724], [3.872, 7.992, 20.394], [9.106, 0.587, 24.495], [9.139, 8.828, 20.715], [7.359, 5.519, 22.688], [2.104, 4.406, 22.978], [3.859, 2.995, 22.492], [2.702, 2.583, 16.487], [3.039, 10.048, 16.686], [8.841, 8.146, 16.997], [0.862, 8.959, 18.51], [5.483, 3.497, 13.116], [4.054, 1.215, 16.051], [9.076, 3.024, 17.0], [2.564, 6.798, 15.844], [3.677, 8.035, 16.883], [3.952, 9.241, 18.809], [0.909, 7.48, 14.177], [2.604, 4.705, 15.482], [10.201, 9.598, 16.893], [7.577, 1.805, 16.571], [7.105, 9.013, 16.703], [3.922, 4.168, 19.014], [0.616, 0.854, 17.646], [10.162, 5.944, 14.205], [0.706, 2.828, 17.044], [3.851, 6.671, 18.578], [5.528, 6.858, 20.634], [2.656, 7.555, 13.268], [5.949, 2.486, 15.62], [4.581, 4.591, 15.395]]}, "structure_after_r2SCAN": {"cell_angstrom": [10.5, 10.5, 30.0], "elements": "O O O O O Si Si O Si Si Si Si O O O O O O Si O O O Si O Si Si O Si Si O O O O O O Si O O O O Si O O O O Si Si Si O O O Si Si Si O O O O O O O Si O O O Si O O Si Si O O Hf Hf O Hf Hf O Hf O O O O O Hf O O O O Hf O O Hf Hf Hf Hf Hf O Hf O O Hf Hf O O O O O O O O Hf O O Hf O Hf O O O O O Hf O O Hf O O O O O Hf O O O O Hf O Hf O O O Hf O O O O O O Zr O O Zr O Zr Zr Sn Sn Sn O O O Sn O O O O O", "tags": "111000101010110100111100010011000101110011101011010100111101110001110000212121122211121111122121111122212111222222222221211111122122211121121222111111111111111111111111", "positions_angstrom": [[4.148, 9.554, 13.197], [1.266, 7.958, 9.978], [10.409, 8.228, 12.781], [3.056, 2.138, 5.617], [9.836, 2.84, 7.91], [6.588, 8.017, 8.867], [9.277, 8.072, 11.679], [6.633, 6.939, 7.663], [2.808, 8.247, 9.638], [5.746, 5.693, 7.175], [5.391, 4.077, 11.609], [9.728, 3.36, 6.356], [7.336, 0.516, 10.168], [3.779, 1.357, 14.098], [7.892, 8.933, 8.712], [0.616, 1.531, 10.022], [4.562, 0.267, 6.785], [6.863, 2.815, 7.85], [6.563, 6.845, 11.786], [0.862, 8.6, 15.339], [5.342, 0.907, 11.9], [6.38, 7.385, 10.292], [1.737, 2.535, 6.451], [1.404, 1.349, 7.527], [3.181, 6.99, 7.03], [0.572, 6.505, 10.18], [0.522, 5.616, 8.859], [4.098, 9.515, 7.651], [6.952, 0.983, 11.671], [2.536, 0.766, 11.836], [2.936, 9.624, 8.803], [5.341, 8.984, 8.54], [10.031, 4.957, 6.481], [8.775, 2.089, 14.543], [1.696, 6.51, 6.629], [8.848, 1.483, 13.036], [3.768, 8.347, 10.904], [1.76, 4.644, 17.212], [3.284, 7.019, 8.665], [5.412, 4.876, 8.536], [1.177, 1.66, 11.536], [10.404, 1.361, 12.544], [6.528, 5.231, 11.654], [1.871, 3.975, 7.22], [3.871, 4.656, 11.49], [6.883, 3.196, 6.255], [2.332, 4.601, 12.005], [5.886, 3.604, 14.654], [3.531, 8.483, 6.528], [2.231, 4.905, 13.58], [0.426, 2.668, 5.495], [3.97, 8.112, 12.48], [5.512, 3.273, 8.65], [0.095, 1.511, 8.483], [9.297, 9.447, 10.793], [7.871, 7.593, 12.368], [1.428, 5.716, 11.288], [9.578, 6.813, 10.672], [6.562, 4.777, 6.126], [1.664, 3.173, 11.724], [9.117, 3.569, 20.622], [8.55, 10.122, 9.525], [9.449, 0.382, 8.385], [4.343, 6.039, 6.45], [8.344, 2.953, 5.648], [3.933, 0.572, 12.687], [5.58, 3.084, 10.292], [7.834, 0.169, 12.857], [0.892, 5.282, 7.321], [4.426, 1.811, 6.408], [4.299, 2.592, 7.831], [5.72, 2.302, 5.56], [7.406, 1.176, 23.924], [0.213, 2.065, 20.374], [2.153, 0.032, 24.343], [0.521, 7.58, 20.165], [3.905, 1.183, 23.924], [6.934, 8.689, 18.544], [9.287, 4.296, 15.05], [2.15, 5.286, 24.351], [0.402, 2.436, 22.345], [9.153, 7.726, 24.293], [5.654, 8.938, 20.677], [2.002, 1.08, 20.022], [3.862, 2.243, 20.186], [5.658, 0.032, 24.347], [7.273, 4.362, 14.855], [8.518, -0.288, 16.096], [2.19, 8.939, 20.579], [7.444, 2.204, 20.15], [7.187, 3.616, 18.63], [0.4, 4.961, 22.537], [3.9, 6.436, 23.921], [2.303, -0.406, 18.663], [9.153, 9.094, 22.815], [5.681, 4.915, 19.152], [7.321, 7.623, 20.196], [5.674, 3.644, 20.719], [9.081, 4.606, 18.532], [9.357, 5.212, 16.762], [9.15, 5.284, 24.354], [0.402, 1.179, 23.924], [5.654, 9.097, 22.818], [5.651, 1.137, 20.448], [5.652, 5.288, 24.351], [2.286, 6.399, 20.376], [0.672, 3.348, 15.172], [7.177, 1.074, 18.379], [7.405, -0.289, 22.526], [5.652, 2.474, 24.298], [9.154, 2.471, 24.307], [2.152, 9.1, 22.815], [2.15, 7.727, 24.287], [0.402, 7.687, 22.334], [7.403, 6.433, 23.923], [0.402, -0.286, 22.529], [9.152, 3.843, 22.832], [7.412, 2.434, 22.345], [5.649, 7.728, 24.293], [3.994, 0.925, 18.484], [3.904, 7.688, 22.335], [2.139, 3.536, 20.74], [2.062, 4.816, 19.111], [0.076, 5.81, 19.367], [7.876, 2.344, 11.982], [5.672, -0.217, 18.921], [7.646, 6.001, 19.109], [7.408, 7.683, 22.337], [3.902, 4.96, 22.538], [5.829, -0.235, 16.683], [3.906, -0.286, 22.531], [5.653, 3.848, 22.829], [2.155, 2.473, 24.299], [9.109, 1.012, 20.275], [5.634, 7.529, 16.05], [0.482, 3.236, 18.746], [0.401, 6.435, 23.921], [5.324, 7.271, 12.725], [3.952, 7.528, 20.216], [9.152, 0.027, 24.345], [9.179, 8.363, 20.597], [7.405, 4.96, 22.537], [2.15, 3.846, 22.828], [3.905, 2.436, 22.342], [2.724, 2.259, 16.477], [3.088, 9.706, 16.558], [8.878, 7.779, 16.829], [0.864, 8.562, 18.394], [5.496, 3.361, 13.084], [4.091, 0.884, 15.991], [9.161, 2.675, 17.074], [2.678, 6.504, 15.689], [3.814, 7.677, 16.725], [3.991, 8.84, 18.667], [0.997, 7.134, 14.017], [2.654, 4.4, 15.448], [10.245, 9.2, 16.749], [7.698, 1.497, 16.413], [7.159, 8.66, 16.529], [3.926, 3.757, 18.896], [0.662, 0.451, 17.504], [10.09, 5.696, 14.046], [0.732, 2.408, 16.889], [4.063, 6.296, 18.402], [5.595, 6.367, 20.532], [2.704, 7.427, 13.094], [6.008, 2.136, 15.534], [4.636, 4.268, 15.428]]}, "run_times": ["melt and quench of 2 cells with the learned potential PET-MAD, 64 runs (168 atoms): 2,034 to 7,077 s each on 4 vCPUs (AMD EPYC, Intel Xeon).", "r²SCAN relaxation, 127 runs (168 atoms): 129 to 1,223 s each on 16 vCPUs (AMD EPYC, Intel Xeon).", "HSE06 single point, 4 runs (168 atoms): 592 to 696 s each on 16 vCPUs (AMD EPYC, Intel Xeon)."]}